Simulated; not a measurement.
{"series": "Crystals of M(C5H5)(allyl)(CO)2 (C5H5 is c1cc[cH-]c1; allyl is C=C[CH2-])", "what_changes": "the metal M, or the crystal's form", "about": "These values are gathered from the members' own records, and the series may have further members that aren't given here. A pair of members is compared in the methods that have both. The methods disagree on it if two put it in opposite orders, each by more than any stated margin, and it's otherwise too close to tell if one is within that margin. Signs are counted likewise. A percentage is null where the mean size is within the margin. Agreement between methods doesn't show that they're right.", "quantities": [{"quantity": "the static energy of sublimation, in kJ/mol", "methods_and_checks": ["Plane-wave PAW DFT in VASP 6.6.1, at 520 eV, without spin–orbit coupling. rev-vdW-DF2 relaxed the crystal, with its cell and in its starting symmetry unless a mode at Γ proved clearly unstable, and the free molecule. r²SCAN-D4, r²SCAN+rVV10 and, in all but the dearest crystals, PBE0-D4 are single points on those structures. The compound is taken to stay this crystal and to evaporate whole: melting, other crystal forms, the loss of a ligand and decomposition weren't calculated, so a value doesn't show that it can be sublimed. In a check against measurements, rev-vdW-DF2 met our marks for enthalpies and temperatures, but missed our mark for changes between like compounds. They're mostly halides, carbonyls, cyclopentadienyls and β-diketonates, with no amide or alkoxide. Some vibrations, single points and gases' shapes were redone after its first scores. On 69 measured crystals the enthalpy's mean error was 13% in rev-vdW-DF2, 13% in r²SCAN-D4, 19% in r²SCAN+rVV10 and 11% in PBE0-D4, with biases of +8%, +3%, +17% and +3%. Part of that is the measurements', as two of one compound differ by 13% on average, in the 39 that have several. In rev-vdW-DF2 the change between 92 like pairs was off by 14 kJ/mol (81% of its mean size), with the right sign in 40 of the 53 changes of 10 kJ/mol or more. On 29, the kelvins at which a measured pressure is reached were off by 8%, 12%, 8% and 12%, in that order of methods, and the pressures by a mean 1.0, 1.6, 1.0 and 1.7 powers of ten. For the 16 metal-organics, hypothetical packings included, log10 of the calculated pressure over the measured one averaged +1.2, +1.9, +0.1 and +2.4, and 9 M(acac)3's entropies of sublimation were 12 to 20% too high, which r²SCAN+rVV10's high enthalpies offset. Hypothetical packings were off by 24% in 25 enthalpies and 15% in 6 temperatures, in rev-vdW-DF2. The worst temperature, ZrBr4's, was off by -44%."], "members": [{"member": "Cr(C5H5)(allyl)(CO)2 in P2_1/c, COD 4075999", "rev-vdW-DF2": 94.6, "r²SCAN-D4": 86.4, "r²SCAN+rVV10": 98.3, "PBE0-D4": 82.3}, {"member": "Mo(C5H5)(allyl)(CO)2 in P2_1/c, hypothetical, packed as its analogue in COD 4075999", "rev-vdW-DF2": 95.2, "r²SCAN-D4": 87.0, "r²SCAN+rVV10": 99.0, "PBE0-D4": 85.3}, {"member": "W(C5H5)(allyl)(CO)2 in P2_1/c, hypothetical, packed as its analogue in COD 4075999", "rev-vdW-DF2": 100.8, "r²SCAN-D4": 93.1, "r²SCAN+rVV10": 105.3, "PBE0-D4": 93.1}], "agreement": {"margin": 2.0, "all methods": {"on_each_member's_sign": {"agree": 3, "disagree": 0}, "on_each_pair's_order": {"agree": 2, "disagree": 0, "too_close_to_tell": 1}}, "r²SCAN-D4 against rev-vdW-DF2": {"on_each_member's_sign": {"agree": 3, "disagree": 0}, "on_each_pair's_order": {"agree": 2, "disagree": 0, "too_close_to_tell": 1}, "mean_difference": -8.03, "mean_absolute_difference_as_percent_of_the_mean_size": 8.3, "mean_absolute_difference_in_changes_between_members_as_percent_of_their_mean_size": 8.1}, "r²SCAN+rVV10 against rev-vdW-DF2": {"on_each_member's_sign": {"agree": 3, "disagree": 0}, "on_each_pair's_order": {"agree": 2, "disagree": 0, "too_close_to_tell": 1}, "mean_difference": 4.0, "mean_absolute_difference_as_percent_of_the_mean_size": 4.1, "mean_absolute_difference_in_changes_between_members_as_percent_of_their_mean_size": 12.9}, "PBE0-D4 against rev-vdW-DF2": {"on_each_member's_sign": {"agree": 3, "disagree": 0}, "on_each_pair's_order": {"agree": 2, "disagree": 0, "too_close_to_tell": 1}, "mean_difference": -9.97, "mean_absolute_difference_as_percent_of_the_mean_size": 10.3, "mean_absolute_difference_in_changes_between_members_as_percent_of_their_mean_size": 74.2}}}, {"quantity": "the temperature at which the crystal's vapour pressure is 133 Pa, in K", "methods_and_checks": ["Plane-wave PAW DFT in VASP 6.6.1, at 520 eV, without spin–orbit coupling. rev-vdW-DF2 relaxed the crystal, with its cell and in its starting symmetry unless a mode at Γ proved clearly unstable, and the free molecule. r²SCAN-D4, r²SCAN+rVV10 and, in all but the dearest crystals, PBE0-D4 are single points on those structures. The compound is taken to stay this crystal and to evaporate whole: melting, other crystal forms, the loss of a ligand and decomposition weren't calculated, so a value doesn't show that it can be sublimed. Every method shares rev-vdW-DF2's harmonic vibrations. The crystal has no thermal expansion or disorder, which overstates the entropy of sublimation and the pressure. The gas is ideal, with one conformer and any mirror image. Above its melting point the real pressure is the liquid's, which is lower. In a check against measurements, rev-vdW-DF2 met our marks for enthalpies and temperatures, but missed our mark for changes between like compounds. They're mostly halides, carbonyls, cyclopentadienyls and β-diketonates, with no amide or alkoxide. Some vibrations, single points and gases' shapes were redone after its first scores. On 69 measured crystals the enthalpy's mean error was 13% in rev-vdW-DF2, 13% in r²SCAN-D4, 19% in r²SCAN+rVV10 and 11% in PBE0-D4, with biases of +8%, +3%, +17% and +3%. Part of that is the measurements', as two of one compound differ by 13% on average, in the 39 that have several. In rev-vdW-DF2 the change between 92 like pairs was off by 14 kJ/mol (81% of its mean size), with the right sign in 40 of the 53 changes of 10 kJ/mol or more. On 29, the kelvins at which a measured pressure is reached were off by 8%, 12%, 8% and 12%, in that order of methods, and the pressures by a mean 1.0, 1.6, 1.0 and 1.7 powers of ten. For the 16 metal-organics, hypothetical packings included, log10 of the calculated pressure over the measured one averaged +1.2, +1.9, +0.1 and +2.4, and 9 M(acac)3's entropies of sublimation were 12 to 20% too high, which r²SCAN+rVV10's high enthalpies offset. Hypothetical packings were off by 24% in 25 enthalpies and 15% in 6 temperatures, in rev-vdW-DF2. The worst temperature, ZrBr4's, was off by -44%."], "members": [{"member": "Cr(C5H5)(allyl)(CO)2 in P2_1/c, COD 4075999", "rev-vdW-DF2": 353.0, "r²SCAN-D4": 320.0, "r²SCAN+rVV10": 368.0, "PBE0-D4": 304.0}, {"member": "Mo(C5H5)(allyl)(CO)2 in P2_1/c, hypothetical, packed as its analogue in COD 4075999", "rev-vdW-DF2": 353.0, "r²SCAN-D4": 321.0, "r²SCAN+rVV10": 368.0, "PBE0-D4": 314.0}], "agreement": {"margin": 5.0, "all methods": {"on_each_member's_sign": {"agree": 2, "disagree": 0}, "on_each_pair's_order": {"agree": 0, "disagree": 0, "too_close_to_tell": 1}}, "r²SCAN-D4 against rev-vdW-DF2": {"on_each_member's_sign": {"agree": 2, "disagree": 0}, "on_each_pair's_order": {"agree": 0, "disagree": 0, "too_close_to_tell": 1}, "mean_difference": -32.5, "mean_absolute_difference_as_percent_of_the_mean_size": 9.2, "mean_absolute_difference_in_changes_between_members_as_percent_of_their_mean_size": null}, "r²SCAN+rVV10 against rev-vdW-DF2": {"on_each_member's_sign": {"agree": 2, "disagree": 0}, "on_each_pair's_order": {"agree": 0, "disagree": 0, "too_close_to_tell": 1}, "mean_difference": 15.0, "mean_absolute_difference_as_percent_of_the_mean_size": 4.2, "mean_absolute_difference_in_changes_between_members_as_percent_of_their_mean_size": null}, "PBE0-D4 against rev-vdW-DF2": {"on_each_member's_sign": {"agree": 2, "disagree": 0}, "on_each_pair's_order": {"agree": 0, "disagree": 0, "too_close_to_tell": 1}, "mean_difference": -44.0, "mean_absolute_difference_as_percent_of_the_mean_size": 12.5, "mean_absolute_difference_in_changes_between_members_as_percent_of_their_mean_size": null}}}]}